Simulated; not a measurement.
{"formula": "Hg2Co3O8", "space_group": "P-1", "property": "effective masses", "method": {"name": "r²SCAN+U without spin–orbit coupling or phonons, as the bare bands' conductivity masses, averaged over each edge's carriers at 300 K", "program": "The DFT code and BoltzTraP2 26.3.1"}, "notes": ["A carrier's mass is the harmonic mean over directions.", "The distance to the next band is the least at one k-point, among the states within 0.1 eV of the edge.", "A density-of-states mass is that of one band with both spins which would hold as many carriers.", "Spin–orbit coupling on its heavy atoms can change the masses markedly.", "The moments are held in their order, which a real crystal may have lost at 300 K. Another order, even of nearly the same energy, can halve or double a heavy mass.", "These masses can depend strongly on the U, and with the same U two codes differed by a quarter in one of our tests. Real carriers in such a crystal may hop as small polarons, which are left out.", "Coordinates of k are in the reciprocal axes of the conventional cell.", "The remaining notes are on the crystal's structure and ground state.", "In our tests on oxides, the gap in r²SCAN with a U missed measured ones by 0.5 eV on average, and was about as often too wide as too narrow.", "r²SCAN+U can choose the wrong magnetic order, or give one to a crystal that really has none.", "With a U, an order of the d orbitals can distort a crystal far more than it really does."], "caution": "Some of these results are doubtful; see the notes after them.", "values": {"electron_mass_mₑ": 3.1, "electron_masses_by_direction_mₑ": {"at 2° from a": 1.9, "at 20° from [01−1]": 3.5, "at 16° from [011]": 6.6}, "electron_density_of_states_mass_mₑ": 3.5, "effective_density_of_conduction_states_at_300_K_per_cm3": 1.7e+20, "conduction_bottom_at": "near k = (0.44, −0.27, 0.13)", "distance_to_the_next_conduction_band_of_its_spin_eV": 0.29, "distance_to_the_conduction_bottom_of_the_other_spin_eV": 0.03, "hole_mass_mₑ": 2.9, "hole_masses_by_direction_mₑ": {"at 15° from the normal to the ac plane": 1.6, "at 23° from [1−1−1]": 2.7, "at 11° from a": 16}, "hole_density_of_states_mass_mₑ": 3.2, "effective_density_of_valence_states_at_300_K_per_cm3": 1.4e+20, "valence_top_at": "Γ", "distance_to_the_next_valence_band_of_its_spin_eV": 0.24, "distance_to_the_valence_top_of_the_other_spin_eV": 0.08}, "structure": {"cell": {"a": 4.898, "b": 5.714, "c": 6.139, "alpha": 63.61, "beta": 73, "gamma": 89.7}, "sites": [["Hg", "2i", 0.1762, 0.7139, 0.5558], ["Co", "1a", 0, 0, 0], ["Co", "2i", 0.4923, 0.2556, 0.9993], ["O", "2i", 0.1136, 0.687, 0.1923], ["O", "2i", 0.1158, 0.1315, 0.1916], ["O", "2i", 0.4046, 0.0865, 0.811], ["O", "2i", 0.4626, 0.589, 0.798]], "relaxed_in": "r²SCAN+U (U = 2.3 eV on Co)", "starting_structure": "a guess, made by putting other elements into a structure that a learned potential had relaxed, and scaling its cell"}, "ground_state": {"method": "r²SCAN+U", "program": "dft", "energy_above_hull_meV_per_atom": 102, "magnetic_order": "ferrimagnetic", "kind_of_order_is_decided_in_this_method": false}, "notes_on_the_results": {"notes": ["The gap of these bands, 0.91 eV, is well under HSE06's, 1.92, but HSE06 can overstate the gaps of such compounds, so either may be the nearer.", "The remaining notes are on the crystal's structure and ground state.", "The crystal's relaxation began in space group C2/m with 13 atoms in the primitive cell, and didn't keep that symmetry.", "The magnetic order is undecided, since the lowest states are too close to rank with confidence.", "The gap depends on the order: in r²SCAN+U and on the same k-points, another state, with opposed spins and no net moment, has a gap that is 0.06 eV narrower."], "on_the_method": {"known_error": "We have no test on magnets or on bands as narrow as its electrons', whose masses depend strongly on the functional and the U, and whose real carriers often hop as small polarons."}}, "run_times": {"this_property": ["r²SCAN+U single point with band energies, 6 runs (13 atoms, 288 k-points, spin-polarised): from 27 s (bands at 1 k-point) to 1.9 min (bands at 320 k-points) on 16 vCPUs (Intel Xeon), summing to 7.5 min.", "BoltzTraP2, band interpolation and Boltzmann transport (13 atoms, 8 bands, 736 irreducible k-points): 24 s on 4 vCPUs (AMD EPYC).", "Together these used 2.0 vCPU-hours."]}}